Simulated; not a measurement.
{"formula": "TmYb2(BO3)2", "space_group": "C2/m", "property": "magnetic ground state among collinear orders", "method": {"name": "r²SCAN", "program": "our DFT code", "known_error": "On compounds of Ce, Yb and the actinides in our tests, it told rightly whether a magnet has a net moment or is an antiferromagnet in 29 of 41, and gave moments to 30 of 43 that have no magnetic order. Its competing phases and elements may have used any of our builds. Put on one zero, their energies agreed within 0.13 meV per atom in nine of ten, but about one magnetic run in fifty ended in another state."}, "notes": ["The moments are spins alone, and a site's is that within a sphere whose radius is about 0.4 of its atom's shortest bond.", "The values with spin–orbit coupling rest on a further run, with no atom moved and the spins started along c. All the others leave it out. That run, and the one without it on the same k-points, are VASP's in r²SCAN, since our DFT code can't add it with our PAW files that hold 4f electrons in the core. VASP's hold them there too.", "Tm is calculated as trivalent, with its 4f electrons held in the core, so their moment and levels are left out. Its PAW file is pslibrary's, regenerated with an added f projector that was set by agreement with VASP.", "r²SCAN binds trivalent Yb too weakly, by about 0.6 eV for each Yb atom beyond its usual error, and divalent YbCl₂ by 0.4, in our tests against measurement.", "The ground state's values with spin–orbit coupling are our DFT code's without it, plus the changes that VASP finds in r²SCAN, since our DFT code can't add it with our PAW files that hold 4f electrons in the core.", "r²SCAN can give a metal moments that are too large, or that the real one lacks, and can choose the wrong order."], "caution": "Some of these results are doubtful; see the notes after them.", "structure": {"cell": {"a": 8.938, "b": 4.985, "c": 6.457, "beta": 121.04}, "sites": [["Tm", "2a", 0, 0, 0], ["Yb", "4i", 0.2072, 0, 0.6876], ["B", "4i", 0.4585, 0, 0.2316], ["O", "4i", 0.2772, 0, 0.1332], ["O", "8j", 0.0501, 0.258, 0.3228]], "relaxed_in": "r²SCAN", "starting_structure": "a calculated one from the Open Quantum Materials Database"}, "values": {"magnetic_order_without_the_4f_moments_of_Tm": "antiferromagnetic", "kind_of_order_is_decided_in_this_method": true, "net_moment_without_the_4f_moments_of_Tm_μB_per_formula_unit": 0.0, "site_moments_without_the_4f_moments_of_Tm_μB": {"Yb": [0.16, -0.16]}, "with_spin_orbit": {"sizes_of_spin_moments_without_the_4f_moments_of_Tm_μB": {"Yb": 0.14}}, "without_it_on_the_same_k_points": {"sizes_of_spin_moments_without_the_4f_moments_of_Tm_μB": {"Yb": 0.18}}, "list_of_orders": [{"order": "the ground state's order (spins opposed in none of the Yb–Yb pairs at 3.21 Å, half at 3.82 Å, all at 4.98 Å and half at 5.11 Å)", "energy_meV_per_magnetic_atom": -10.4}, {"order": "spins opposed in all of the Yb–Yb pairs at 3.21 Å, half at 3.82 Å, all at 4.98 Å and half at 5.11 Å", "energy_meV_per_magnetic_atom": -7.3}, {"order": "parallel spins", "energy_meV_per_magnetic_atom": 0}, {"order": "spins opposed in all of the Yb–Yb pairs at 3.21 Å, all at 3.82 Å, none at 4.98 Å and none at 5.11 Å", "energy_meV_per_magnetic_atom": 0.5}, {"order": "spins opposed in none of the Yb–Yb pairs at 3.21 Å, all at 3.82 Å, none at 4.98 Å and all at 5.11 Å", "energy_meV_per_magnetic_atom": 1.6}]}, "ground_state": {"method": "r²SCAN", "program": "our DFT code", "energy_above_hull_meV_per_atom": 198}, "notes_on_the_results": {"notes": ["By their coarse meshes of k-points, the list's energies can be several meV off.", "The crystal's relaxation began in space group P-1 with 11 atoms in the primitive cell, and ended within 0.03 Å of the higher symmetry of space group C2/m.", "Spins are parallel out to 3.21 Å, and opposed in half of the Yb–Yb pairs at 3.82 Å and in half at 4.46 Å. The spins form alternating (1 1 −1) layers, 3.9 Å apart. The pairs that O bridges at over 140° are Yb–O–Yb at 5.12 Å (177°), half opposed.", "This is the lowest state found from 13 collinear starts. The list's distances and energies, per Yb, are from rougher runs with fewer k-points, on the structure relaxed from parallel spins. With the two compared states relaxed and with the full k-points, this state lies 10.8 meV per Yb below parallel spins. The list leaves out the state without moments, which lies at +4.7.", "r²SCAN puts ytterbium's filled 4f states too high, which often closes a gap. In that functional the crystal's electrons nearly fill whole bands, so the real one may well be a semiconductor.", "Spin–orbit coupling takes the ground state's density of states at the Fermi level from 0.17 to 0.56 per eV per atom. So large a change may come from a sharp peak, and is then unreliable.", "Its moment on Yb probably comes from its 4f states lying too high, since divalent Yb has none."]}}